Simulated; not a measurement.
{"formula": "NH3", "space_group": "P2_13", "property": "spin–orbit splittings at the band edges", "method": {"name": "r²SCAN with spin–orbit coupling", "program": "dft", "known_error": "In our tests on 11 semiconductors with no atom heavier than tellurium, r²SCAN's split-off energies were typically 5% under the measured ones (in Carrier and Wei, arXiv:cond-mat/0403409), while its gaps are usually too narrow, and its spin splittings have had only one test against measurement (Sakano et al., arXiv:1205.3005)."}, "notes": ["The bands, and so the gap, were made self-consistent with spin–orbit coupling, with no atom moved.", "The remaining notes are on the crystal's structure and ground state.", "One of its competing phases is an azide, and r²SCAN makes azides too stable beside N₂. So an azide can seem stable though the real one would release energy by giving off N₂.", "In a crystal of molecules, the gap in r²SCAN+rVV10 was typically 35 to 45% narrower than by G₀W₀ in our tests."], "caution": "The crystal's structure or ground state is in some doubt; see the notes after the results.", "values": {"r²SCAN_gap_without_the_coupling_eV": 5.14, "r²SCAN_gap_with_the_coupling_eV": 5.14, "valence_top_at": "Γ", "conduction_bottom_at": "Γ", "valence_spin_splitting_meV": 0, "valence_spin_splitting_coefficient_α_eV_Å": "under 0.05", "conduction_spin_splitting_meV": 0, "conduction_spin_splitting_coefficient_α_eV_Å": "under 0.05"}, "structure": {"cell": {"a": 4.889}, "sites": [["N", "4a", 0.0338, 0.0338, 0.0338], ["H", "12b", -0.1405, 0.1336, 0.9781]], "relaxed_in": "r²SCAN+rVV10", "starting_structure": "a calculated one from the Materials Project"}, "ground_state": {"method": "r²SCAN+rVV10", "program": "dft", "energy_above_hull_meV_per_atom": 0, "magnetic_order": "none"}, "notes_on_the_results": {"notes": ["Without the coupling, neither edge is a threefold level that lies clear of the other bands, so no split-off energy is given.", "Spins at the valence edge: the band's two branches lie within 1 meV of each other. Near Γ they have no splitting that is linear in k, or one with a coefficient under 0.05 eV Å.", "Spins at the conduction edge: the band's two branches lie within 1 meV of each other. Near Γ they have no splitting that is linear in k, or one with a coefficient under 0.05 eV Å.", "The remaining notes are on the crystal's structure and ground state.", "The crystal's relaxation moved far from the starting structure."]}, "run_times": {"this_property": ["r²SCAN single point, 2 runs (16 atoms): 4 s (5×5×5 k-mesh) and 5 s (432 k-points) on 4 vCPUs (Intel Xeon).", "r²SCAN single point with band energies, 2 runs (16 atoms, 5×5×5 k-mesh): 5 s (bands at 35 k-points) and 5 s (bands at 2 k-points) on 4 vCPUs (Intel Xeon).", "r²SCAN+SOC single point with band energies (16 atoms, 5×5×5 k-mesh, with a search for the band edges over many further k-points): 10 s on 16 vCPUs (Intel Xeon).", "Together these used 3.9 vCPU-minutes."]}}